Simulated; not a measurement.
{"formula": "Ag7ScF12", "space_group": "R-3", "property": "magnetic moments under pressure", "method": {"name": "r²SCAN, from cells of slightly less and more volume with the shape and atoms relaxed, at 0 K", "program": "dft", "known_error": "In our tests of r²SCAN on three strongly magnetic metals, the net moment's fall with pressure was within 12% of the measured one in two of them, but three times too small in YFe₂, and in 29 crystals whose d ln m/d ln V was 1 or more, another meta-GGA found no magnetic order in half, and typically differed by a factor of two in the rest."}, "notes": ["The remaining notes are on the crystal's structure and ground state.", "Without a U, r²SCAN can turn an insulating oxide or halide with moments into a metal.", "r²SCAN can give a metal moments that are too large, or that the real one lacks, and can choose the wrong order."], "caution": "The crystal's structure or ground state is in some doubt; see the notes after the results.", "structure": {"cell": {"a": 10.234, "c": 9.767}, "sites": [["Ag", "3a", 0, 0, 0], ["Ag", "18f", 0.0595, 0.4361, 0.8291], ["Sc", "3b", 0, 0, 0.5], ["F", "18f", 0.0348, 0.1811, 0.388], ["F", "18f", 0.1412, 0.6837, 0.774]], "relaxed_in": "r²SCAN", "starting_structure": "a calculated one from the Alexandria database"}, "values": {"log_moment_slope_with_log_volume": 0.0, "hydrostatic_bulk_modulus_GPa": 52.8}, "ground_state": {"method": "r²SCAN", "program": "dft", "energy_above_hull_meV_per_atom": 28, "magnetic_order": "ferromagnetic", "kind_of_order_is_decided_in_this_method": false}, "notes_on_the_results": {"notes": ["With 2% less and more volume (steps of 0.02 in ln V), and the shape and atoms relaxed, in the same magnetic order, the pressure changes by +1.16 and −0.95 GPa, which is a bulk modulus of 52.8 GPa. Each 1% of volume changes a by 0.06% and c by 0.88%.", "The integral of the spin density's size, which is 0.11 μB per atom, changes by 0.00% when squeezed and by −0.01% when stretched, so d ln m/d ln V is 0.00. The net moment doesn't change.", "The remaining notes are on the crystal's structure and ground state.", "The crystal's relaxation moved far from the starting structure.", "The magnetic order is undecided, since the lowest states are too close to rank with confidence.", "The Ag ions lie on a symmetry axis and, by a rough count from the net moment, may have their d level partly filled, and no run started from a Jahn–Teller distortion that alternates from ion to ion. So r²SCAN could have missed a gap that needs such a distortion, or an order of the orbitals or charges.", "The ground state's Fermi level lies about 0.3 eV below a gap of about 1.5 eV, with 2 holes between them for every 20 atoms."]}, "run_times": {"this_property": ["r²SCAN relaxation in a fixed cell, 7 runs (20 atoms, 320 k-points, spin-polarised): from 30 s (3 steps) to 47 s (4 steps) on 16 vCPUs (AMD EPYC), summing to 4.6 min."]}}